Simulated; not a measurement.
{"step": "Ru(acac)3* → Ru(acac)2* + acac*", "abbreviations": {"acac": "acetylacetonate, C5H7O2"}, "face": "RuAl(100)", "about": "Part of a network of reactions for the thermal atomic layer deposition of RuAl on itself. The slab was cut from the crystal at rev-vdW-DF2's lattice (a = 2.993 Å), and is 8.8 Å thick, with its lowest 57% of atoms held and Al outermost. In rev-vdW-DF2 it had the lowest surface energy of 8 endings of 5 low-index faces that aren't polar, each in its smallest cell, at chemical potentials midway between those of the film's equilibria with its two neighbouring solids. In rev-vdW-DF2's tests of this slab with Cl, CO and an adatom, a finer k-mesh than the energies' moved an energy of adsorption by up to 0.02 eV (0.9%), a wider cell (where the site was the same) by 0.02 eV (0.9%), and more held layers by 0.02 eV (1.2%), where the percentages are of those energies' mean size.", "method": "Plane-wave PAW DFT in our DFT code. rev-vdW-DF2 made the structures and vibrations, from starts that learned potentials proposed, and r²SCAN+rVV10, optB88-vdW and RPBE are single points on those structures. optB88-vdW is close kin to rev-vdW-DF2, so their agreement shows little, and RPBE has no dispersion, so it binds large fragments too weakly. A star marks what is adsorbed. Each fragment is alone in its cell on a clean face, where a film that grows is crowded and rough. Energies are electronic, with no zero-point energy unless they say so. The slab is Al72Ru54, with its lowest 72 atoms held, in a cell of 1.61 nm² by 30 Å, with a dipole correction. Its k-mesh is 2×2 shifted for structures and 3×3 for energies, which are extrapolated from a Gaussian smearing of 0.2 eV. Each energy had a search for lower electronic states. rev-vdW-DF2's also tested for a magnet, and the other methods have spin only where it found one. Wavenumbers are with the slab held still, so by the reduced mass the stretch of a bond to one of its atoms is too low, by up to about half where that atom is much the lighter. Reactants and products are each at their lowest found, and apart, from runs that aren't among those timed here. For a metal complex that any cycle doses, a whole silane, H2, O2, O3 and N2O, that is only among the forms in which it lands from the gas. Free molecules and solids were relaxed in rev-vdW-DF2 too, in cells and meshes of their own, and each method has one cutoff for them and the slab. Atoms count as bonded within 1.22 times the sum of their covalent radii plus 0.1 Å, and hollows of different stacking aren't told apart.", "search": "The learned potential PET-MAD began 64 scans, and refined the lowest, which it also tried at 24 other places. Another learned potential climbed from 32 copies of the lowest tops. DFT tried 2 of the lowest paths, and a lower one may exist. Moves between sites and conformers are taken to be faster than the step. One calculator jumped between all these structures, which is the likely cause of any warning on its trajectory's energy.", "known_errors": ["Against 15 barriers of small molecules on Ru, Rh, Ir and NiAl, derived from measurements (three are those of functionals that match molecular beams, one of them RPBE), the mean absolute error was 0.41 eV (46% of the mean size) in rev-vdW-DF2, 0.50 (55%) in r²SCAN+rVV10, 0.35 (39%) in optB88-vdW and 0.16 (18%) in RPBE. On average rev-vdW-DF2 put the 7 from the gas 0.56 eV (77%) too low, the 5 splittings on the surface 0.29 eV (31%) too low and the 3 recombinations 0.28 eV (22%) too high. In rev-vdW-DF2, 29 differences between them of over 0.2 eV (0.87 on average) were 58% off, and 86% had the right sign. So rev-vdW-DF2 missed our pass mark (0.2 eV and 25%, with differences under 50% off and 85% right in sign). RPBE met it. Trends between faces are barely tested. No measured case had a halogen, a precursor or a large ligand, or was on Mo or a silicide.", "In all 26 whole reactions that were checked against tabulated enthalpies (of metal halides, carbonyls and RuO₄), all four methods put the way from the gaseous precursor to the film too far uphill, by a mean 1.6 to 1.9 eV a molecule (47% to 57% of the mean size). Their spread doesn't show this error, and how it's shared among the steps is unknown.", "A random 162 steps were searched again on PET-MAD alone, about three times as hard and from another seed. In rev-vdW-DF2 its top was over 0.1 eV lower (about 14% of a typical barrier) in 24, and that much higher in 11. Only 10 of the lower ones were converged saddles that lead to the products, and those were at most 0.5 eV lower.", "As a test of the program alone, VASP made r²SCAN+rVV10 single points on the same structures for 1099 steps of smaller fragments without spin. Its barriers differed from our DFT code's by a mean 0.004 eV (0.6% of their mean size), and by at most 0.03."], "outcome": "On the lowest proposed path DFT couldn't converge this step's saddle, so the barrier is only an estimate, which may be too high or too low. The top is no stationary point: DFT relaxed it with its reacting coordinates held where PET-MAD's path was highest, and with springs on any other bond within the adsorbate that was about to part. Its distances from the slab were held too, as a first relaxation slid away from that point or was otherwise unsound. ", "reaction_energy_eV": {"r²SCAN+rVV10": -4.04, "optB88-vdW": -4.34, "RPBE": -3.95, "signs": "agree"}, "in_rev-vdW-DF2": {"apart": {"Ru(acac)3*": "C to 1 Al; O to 1 Al (×3)", "Ru(acac)2*": "Ru to 2 Al; O to 1 Al (×4)", "acac*": "O to 1 Al (×2); C to 1 Al (×2)"}, "at_the_top": {"bonds_to_the_slab_Å": {"Ru1–Al(s)": [3.02], "C20–Al(s)": [2.13], "O21–Al(s)": [1.85], "O29–Al(s)": [1.81], "O43–Al(s)": [1.79]}, "own_bonds_Å": {"C2–C6": 1.51, "Ru1–O7": 2.04, "C6–O7": 1.28, "C6–C8": 1.41, "C8–C10": 1.4, "C10–C11": 1.5, "Ru1–O15": 1.99, "C10–O15": 1.28, "C16–C20": 1.53, "Ru1–O21": 2.09, "C20–O21": 1.45, "C20–C22": 1.47, "C22–C24": 1.38, "C24–C25": 1.5, "Ru1–O29": 2.16, "C24–O29": 1.38, "C30–C34": 1.5, "Ru1–O35": 2.17, "C34–O35": 1.3, "C34–C36": 1.41, "C36–C38": 1.39, "C38–C39": 1.49, "C38–O43": 1.3}, "bader_charge_e": -2.75, "bader_charges_e": {"Ru1": 1.18, "C2": 0.02, "C6": 0.75, "O7": -1.08, "C8": -0.06, "C10": 0.72, "C11": 0.02, "O15": -1.06, "C16": 0.03, "C20": -0.04, "O21": -1.23, "C22": -0.13, "C24": 0.41, "C25": 0.02, "O29": -1.29, "C30": 0.0, "C34": 0.72, "O35": -1.17, "C36": -0.05, "C38": 0.69, "C39": 0.0, "O43": -1.36}, "work_function_eV": {"clean": 3.39, "with_it": 3.12}, "largest_move_of_a_slab_atom_Å": 0.21, "wavenumbers_cm-1": "194i 40i 39 42 51 54 60 76 84 87 96 102 112 128 130 138 156 171 175 180 190 194 206 210 213 220 231 241 242 258 277 287 292 341 358 370 395 407 425 445 461 471 489 489 500 523 569 582 589 599 619 635 673 685 756 772 780 825 871 912 927 930 932 936 983 984 998 998 1000 1004 1006 1007 1009 1011 1016 1042 1150 1158 1165 1179 1256 1263 1291 1326 1333 1334 1338 1340 1342 1346 1382 1397 1400 1404 1410 1410 1417 1422 1424 1425 1429 1440 1449 1453 1499 1515 1519 1533 2869 2895 2898 2907 2938 2941 2951 2959 2963 2966 2974 2995 2998 3007 3026 3030 3038 3038 3040 3091 3101"}}, "notes": ["Ru(acac)3* is taken as it lands from the gas, with no full bond from its Ru to the slab. A form with one may be much lower, and may be the one in which it lands on another face.", "Whatever has over nine atoms other than H is in a wider cell than the rest. Each energy is taken against its own cell's clean slab."], "run_times": ["a search for a fragment's poses with the learned potential PET-MAD (169 atoms): 2,971 s on 16 vCPUs (AMD EPYC).", "a search for a step's saddles with the learned potential PET-MAD (169 atoms): 8,553 s on 16 vCPUs (AMD EPYC).", "rev-vdW-DF2 search for a saddle and its ends in our DFT code, with the learned potential PET-MAD choosing the steps, 2 runs (169 atoms): 9,373 to 11,737 s each on 16 vCPUs (AMD EPYC).", "rev-vdW-DF2 relaxation of a slab in our DFT code (126 atoms): 84 s on 16 vCPUs (AMD EPYC).", "rev-vdW-DF2 single point on a slab in our DFT code, with a search for lower electronic states, 3 runs (126 to 169 atoms): 59 to 672 s each on 16 vCPUs (AMD EPYC).", "r²SCAN+rVV10 single point on a slab in our DFT code, with a search for lower electronic states, 2 runs (126 to 169 atoms): 273 to 277 s each on 16 vCPUs (AMD EPYC).", "optB88-vdW single point on a slab in our DFT code, with a search for lower electronic states, 2 runs (126 to 169 atoms): 100 to 250 s each on 16 vCPUs (AMD EPYC, Intel Xeon).", "RPBE single point on a slab in our DFT code, with a search for lower electronic states, 2 runs (126 to 169 atoms): 68 to 87 s each on 16 vCPUs (AMD EPYC).", "searches for saddles and their ends with a learned potential, and not DFT (169 atoms): 35 s on one shared H100.", "rev-vdW-DF2 relaxation of a held top in our DFT code, with the learned potential PET-MAD choosing the steps, 2 runs (169 atoms): 112 to 544 s each on 16 vCPUs (AMD EPYC).", "rev-vdW-DF2 force constants of an adsorbate by finite differences in our DFT code, 8 runs (169 atoms): 859 to 2,771 s each on 16 vCPUs (AMD EPYC, Intel Xeon)."]}